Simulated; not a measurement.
{"formula": "TeO2", "space_group": "Fdd2", "property": "Raman spectrum", "method": {"name": "harmonic modes at Γ, from force constants, Born charges and Raman tensors by perturbation theory in r²SCAN, with Placzek's formula for a powder's areas at 532 nm and 300 K, off resonance", "program": "The DFT code, with our own scripts for the modes, their symmetries and their areas", "known_error": "In our tests on 40 insulators, half of 110 measured Raman lines were met within 1.4%, and nine in ten within 7%; the line of largest area was the one that is measured strongest in 8 of 10 crystals (whose spectra we took from memory), and no efficiency was set against a measured one."}, "notes": ["Strongest means of largest area. Widths aren't calculated, and a narrow line may stand taller.", "Only a few kinds of bond are examined in naming a mode's motion, so it may also stretch others.", "Polar modes are given at their transverse frequencies, with only the Raman area that is scattered within about 15 cm⁻¹ of those. Their longitudinal and oblique waves scatter at other frequencies, and are left out of the lines, the total and the shares.", "Stability away from Γ wasn't calculated.", "The values leave out spin–orbit coupling.", "The remaining notes are on the crystal's structure and ground state.", "The gap in r²SCAN is typically 20 to 30% too narrow, by our tests."], "caution": "Some of these results are doubtful; see the notes after them.", "structure": {"cell": {"a": 8.207, "b": 10.389, "c": 4.496}, "sites": [["Te", "8a", 0, 0, 0], ["O", "16b", 0.1015, 0.1879, 0.9641]], "relaxed_in": "r²SCAN", "starting_structure": "a calculated one from the Alexandria database"}, "values": {"lines_allowed_by_symmetry": 15, "strongest_line_cm-1": 452, "strongest_line_percent_of_area": 31, "strongest_line_efficiency_1e-9_per_cm_per_sr": 330, "total_efficiency_1e-9_per_cm_per_sr": 1100, "lines": [{"frequency_cm-1": 142, "symmetry": "B2", "area_percent_of_strongest": "<1", "kinetic_energy_and_motion": "Te 62%, O 38%"}, {"frequency_cm-1": 151, "symmetry": "A2", "area_percent_of_strongest": "<1", "kinetic_energy_and_motion": "Te 80%, O 20%"}, {"frequency_cm-1": 162, "symmetry": "B1", "area_percent_of_strongest": 1, "kinetic_energy_and_motion": "Te 67%, O 33%"}, {"frequency_cm-1": 197, "symmetry": "B1", "area_percent_of_strongest": 8, "kinetic_energy_and_motion": "O 64%, Te 36%"}, {"frequency_cm-1": 215, "symmetry": "B2", "area_percent_of_strongest": 2, "kinetic_energy_and_motion": "O 68%, Te 32%"}, {"frequency_cm-1": 235, "symmetry": "A1", "area_percent_of_strongest": 43, "kinetic_energy_and_motion": "O 98%"}, {"frequency_cm-1": 270, "symmetry": "B2", "area_percent_of_strongest": 6, "kinetic_energy_and_motion": "O 83%, Te 17%; stretches Te–O"}, {"frequency_cm-1": 309, "symmetry": "A2", "area_percent_of_strongest": 1, "kinetic_energy_and_motion": "O 86%"}, {"frequency_cm-1": 345, "symmetry": "B1", "area_percent_of_strongest": 10, "kinetic_energy_and_motion": "O 96%"}, {"frequency_cm-1": 452, "symmetry": "A1", "area_percent_of_strongest": 100, "kinetic_energy_and_motion": "O 90%"}, {"frequency_cm-1": 467, "symmetry": "A2", "area_percent_of_strongest": 2, "kinetic_energy_and_motion": "O 99%"}, {"frequency_cm-1": 611, "symmetry": "B1", "area_percent_of_strongest": 28, "kinetic_energy_and_motion": "O 87%; stretches Te–O"}, {"frequency_cm-1": 633, "symmetry": "A1", "area_percent_of_strongest": 93, "kinetic_energy_and_motion": "O 92%; stretches Te–O"}, {"frequency_cm-1": 637, "symmetry": "B2", "area_percent_of_strongest": 29, "kinetic_energy_and_motion": "O 92%; stretches Te–O"}, {"frequency_cm-1": 757, "symmetry": "A2", "area_percent_of_strongest": "<1", "kinetic_energy_and_motion": "O 94%; stretches Te–O"}], "optical_modes_by_where_symmetry_allows_them": {"Raman": "4A2", "Raman and infrared": "3A1 + 4B1 + 4B2"}, "mean_electronic_permittivity": 4.4}, "measured": ["Measured on TeO2 (alpha, tetragonal paratellurite, P41212): electronic permittivity 5.38 (single crystal, along c, 300 K, FT-IR reflectance)."], "ground_state": {"method": "r²SCAN", "program": "dft", "energy_above_hull_meV_per_atom": 15, "magnetic_order": "none"}, "notes_on_the_results": {"notes": ["The line at 633 cm⁻¹ is 93% as strong as the strongest, so a small error could make them change places.", "In the vibration at 452 cm⁻¹, with the largest move of an atom taken as 0.1 Å, the first-order changes of length include +0.02 to +0.08 Å for Te–O (1.89 to 2.13 Å long, and changing most at 2.13).", "The remaining notes are on the crystal's structure and ground state.", "The crystal lies 15 meV per atom above another structure of this formula, a measured one (COD 1520934) in space group P2_12_12_1.", "Another structure of this formula, a measured one (COD 1530871) in space group P4_32_12, lies 14 meV per atom below the crystal."]}, "run_times": {"this_property": ["r²SCAN DFPT Γ-point phonons, permittivity and Born charges with their ground state (6 atoms, 5×5×5 k-mesh, further k-points of its own for the field's response): 11 s on 16 vCPUs (AMD EPYC).", "r²SCAN DFPT Raman tensors and χ⁽²⁾ with their ground state (6 atoms, 4×4×4 k-mesh, further k-points of its own for the field's response): 21 s on 16 vCPUs (AMD EPYC).", "Together these used 8.5 vCPU-minutes."]}}